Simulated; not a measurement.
{"material": "amorphous SiO₂/largely crystalline HfO₂ with an oxide layer of 50% La and 50% Sm", "family": "dipole layers between amorphous silica and largely crystalline hafnia", "design": {"dopant": "La", "codopant": "Sm", "share": 50}, "added_cations_1e14_per_cm2": {"La": 3.63, "Sm": 3.63}, "method": "Learned potentials made this structure. NEP89 quenched the two films, and PET-MAD relaxed them, and then, with every mass set to 25 u, melted the middle of the stack at 5000 K, held it at 3200 K for 4.5 ps, cooled it to 1400 K in 9 ps and then to 100 K, and relaxed it. r²SCAN in our DFT code at 500 eV (PAW, Γ point, dipole correction) then relaxed it for up to 12 steps, towards 0.12 eV/Å. Atoms tagged 0 stayed where the potentials put them, and those tagged 2 moved as one body. The undoped stacks' and crystalline oxides' values were calculated beforehand in our DFT code, with the same PAW files. A threshold shift is the vacuum step of a blank, which is the same stack with a layer of HfO₂, less this stack's. The learned potential is poor for open 4f shells, so it melted Y in place of Sm, and only the DFT relaxation tells the two apart. There Sm is trivalent, with its 4f electrons held in the core, so their levels are left out of the gap.", "check_against_measurements": "This method missed its check: for six elements, differences between mean shifts were 0.32 V off, where 0.25 was allowed and predicting no change gives 0.44. That supports a large change's direction, and not its size. The other quantities are unchecked. No measured shift was compared for Sm.", "limits": "There is no silicon channel, gate metal or fixed charge, and the layer was put at the interface by hand. The potentials have no explicit long-range electrostatics. PET-MAD's energies favour large dipoles more than r²SCAN's do, so it probably exaggerates differences between layers. The slab's free faces can set its gap. The melt's height is fixed by an assumed volume for each oxide, which the added thickness mostly repeats.", "note": "This is one small glass. Its step scatters from glass to glass by 0.6 to 1.2 V, depending on the layer, so only the mean of many is a prediction. A state's shares are as our DFT code divides it among the atoms, and another division would give other shares.", "caution": "Some of these results are doubtful; see the notes after them.", "zero_of_the_shifts": "The blank only adds HfO₂ to HfO₂, which should shift nothing, yet its vacuum step lies 0.26 ± 0.05 V from that of the stack with no layer, for an unknown cause. So the zero of these shifts is unsure by about that much, and those from the blank were mostly more negative than the measured ones.", "threshold_shift_of_all_cells_V": {"mean": -0.546, "standard_error": 0.072, "cells": 128, "mean_from_the_stack_with_no_layer": -0.282}, "r2SCAN": {"vacuum_step_hafnia_less_silica_eV": -1.275, "slab_gap_eV": 4.07, "highest_filled_state_shares": {"O": 0.94, "Si": 0.0, "Hf": 0.03, "Sm": 0.01, "La": 0.02}, "lowest_empty_state_shares": {"O": 0.42, "Si": 0.0, "Hf": 0.51, "Sm": 0.01, "La": 0.06}, "threshold_shift_V": 0.325, "largest_force_left_eV_per_angstrom": 0.369, "dopants": {"La": {"effective_coordination_number": 5.34, "oxygen_bond_angstrom": 2.429, "share_of_its_oxygens_on_Si": 0.14, "share_of_its_oxygens_on_Hf": 0.77}, "Sm": {"effective_coordination_number": 5.02, "oxygen_bond_angstrom": 2.316, "share_of_its_oxygens_on_Si": 0.35, "share_of_its_oxygens_on_Hf": 0.55}}, "Si_O_Si_bridges": 45, "oxygens_on_one_Si": 6, "O_O_bonds": 0}, "structure_from_the_learned_potentials": {"cell_angstrom": [10.5, 10.5, 29.0], "elements": "O O O O Si O O Si O O O Si O O Si O O Si O O O O O O O O O O Si O Si O Si O O Si O Si O O O O Si O Si O O Si O O Si Si Si O O Si O O O O O Si Si O Si Si O Si Si Si O O O O O O O O O O Hf Hf Hf Hf Hf O Hf O O Hf Hf O O O O O O O O Hf O O O Hf Hf O Hf O O Hf Hf O Hf O O Hf O O O O O O Hf O O Hf Hf Hf O O Hf Hf Hf O Hf O O O O O O O O O Sm O O O O Sm O Sm O O O La O O Sm La O O La La", "tags": "01000010101100001000110010110110011101110110101010101000111111100011011021212121222121112212122222112212122111122221211112211211211122221111122111111111111111111111", "positions_angstrom": [[1.927, 1.31, 7.526], [8.38, 7.398, 13.07], [3.949, 4.829, 5.755], [0.362, 1.265, 5.405], [1.901, 1.433, 5.893], [4.692, 8.739, 5.271], [6.334, 6.292, 12.105], [2.369, 4.428, 5.885], [1.048, 1.301, 12.385], [0.579, 6.617, 7.328], [0.825, 6.19, 11.834], [5.329, 5.288, 11.322], [9.398, 4.539, 7.106], [5.057, 4.369, 7.955], [8.849, 8.543, 5.95], [2.846, 0.21, 5.378], [0.267, 5.314, 15.093], [0.757, 1.27, 8.642], [10.086, 7.746, 5.229], [2.122, 8.178, 5.75], [0.892, 9.239, 11.835], [8.8, 5.41, 11.611], [7.41, 8.107, 5.318], [7.438, 3.297, 8.331], [5.048, 2.478, 9.485], [5.612, 6.641, 6.564], [4.867, 7.941, 9.434], [2.3, 7.991, 9.909], [5.364, 5.053, 6.524], [0.062, 3.702, 11.792], [3.938, 2.723, 12.391], [6.166, 9.104, 7.389], [8.04, 3.655, 6.854], [2.636, 3.128, 11.545], [0.012, 5.105, 9.455], [8.737, 8.348, 9.139], [9.86, 1.13, 7.838], [0.017, 0.029, 12.44], [7.205, 9.676, 12.042], [0.843, 2.376, 9.787], [2.357, 2.89, 5.331], [8.086, 9.788, 9.457], [7.857, 6.781, 11.664], [6.804, 4.389, 6.043], [1.127, 2.571, 11.375], [1.598, 4.3, 7.34], [3.729, 8.251, 12.037], [5.981, 8.136, 6.081], [7.031, 1.352, 10.632], [1.528, 5.65, 5.13], [5.443, 1.219, 10.39], [9.491, 1.085, 6.25], [6.017, 3.655, 8.997], [8.904, 10.156, 5.799], [3.611, 9.394, 7.576], [0.962, 7.053, 5.811], [4.642, 1.397, 11.793], [10.224, 8.175, 9.728], [7.886, 7.333, 10.128], [1.096, 10.372, 9.438], [6.296, 4.646, 10.222], [7.922, 0.023, 10.903], [3.754, 7.624, 10.577], [8.875, 8.168, 7.524], [4.966, 9.235, 8.468], [0.256, 5.11, 7.844], [3.977, 5.989, 10.804], [10.366, 5.176, 11.085], [3.306, 9.262, 5.977], [1.042, 8.956, 10.19], [5.067, 10.435, 9.529], [8.444, 2.309, 6.03], [2.607, 6.579, 23.808], [2.878, 3.867, 16.642], [2.602, 1.33, 23.811], [3.708, 2.58, 13.968], [6.104, 9.019, 23.867], [0.661, 0.861, 18.375], [4.352, 1.369, 21.857], [7.942, 1.084, 17.728], [9.605, 5.208, 22.337], [4.355, 2.623, 23.441], [0.856, 7.871, 23.438], [0.785, 4.105, 16.631], [7.853, 7.872, 23.438], [0.75, 6.139, 17.53], [0.784, 9.291, 19.34], [9.633, 10.274, 20.244], [7.854, 1.372, 21.856], [0.855, 2.621, 23.439], [0.902, 6.07, 19.568], [2.605, 9.02, 23.87], [6.583, 3.426, 18.499], [0.856, 4.093, 22.05], [0.851, 1.371, 21.855], [2.605, 3.771, 23.868], [9.603, 6.576, 23.809], [7.852, 6.622, 21.854], [0.537, 8.949, 17.404], [7.169, 2.481, 16.32], [6.103, 6.578, 23.808], [9.605, 3.767, 23.862], [2.175, 7.736, 19.463], [2.607, 10.458, 22.342], [1.107, 2.116, 19.723], [6.104, 1.33, 23.811], [6.104, 5.208, 22.338], [6.008, 8.27, 15.666], [9.448, 5.313, 20.188], [8.501, 4.048, 18.77], [4.421, 3.693, 18.174], [7.854, 9.345, 22.051], [6.105, 10.458, 22.341], [9.605, 9.016, 23.862], [6.105, 3.77, 23.865], [8.063, 0.818, 19.667], [4.352, 6.62, 21.852], [9.418, 0.474, 11.331], [3.523, 10.374, 16.782], [3.158, 2.439, 19.091], [7.565, 8.632, 18.721], [4.354, 4.093, 22.051], [4.354, 7.87, 23.439], [2.281, 0.037, 20.208], [6.109, 6.019, 20.214], [7.855, 2.623, 23.439], [8.054, 7.089, 19.854], [10.473, 7.408, 16.143], [4.355, 9.343, 22.052], [2.725, 5.313, 20.191], [7.4, 7.719, 16.929], [4.261, 6.72, 19.677], [9.606, 10.458, 22.339], [0.858, 9.344, 22.052], [2.605, 5.208, 22.338], [7.854, 4.094, 22.05], [6.247, 0.204, 20.223], [8.587, 6.535, 15.766], [9.277, 2.485, 19.806], [4.655, 8.318, 18.571], [7.912, 6.032, 18.181], [9.605, 1.326, 23.811], [0.854, 6.619, 21.854], [5.094, 2.596, 16.57], [3.01, 1.736, 15.84], [7.052, 4.059, 14.987], [8.798, 8.897, 16.078], [3.586, 6.475, 14.57], [7.615, 1.027, 15.113], [2.1, 7.314, 13.119], [9.068, 3.511, 16.921], [8.773, 5.241, 14.155], [9.851, 10.214, 13.851], [1.368, 8.112, 14.983], [0.734, 3.894, 18.739], [3.66, 8.121, 16.368], [4.897, 4.093, 12.377], [4.424, 5.656, 17.923], [7.644, 9.423, 14.108], [4.293, 0.097, 19.081], [0.906, 2.258, 15.803], [10.039, 7.693, 19.715], [4.732, 4.688, 14.875], [9.914, 0.476, 16.325]]}, "structure_after_r2SCAN": {"cell_angstrom": [10.5, 10.5, 29.0], "elements": "O O O O Si O O Si O O O Si O O Si O O Si O O O O O O O O O O Si O Si O Si O O Si O Si O O O O Si O Si O O Si O O Si Si Si O O Si O O O O O Si Si O Si Si O Si Si Si O O O O O O O O O O Hf Hf Hf Hf Hf O Hf O O Hf Hf O O O O O O O O Hf O O O Hf Hf O Hf O O Hf Hf O Hf O O Hf O O O O O O Hf O O Hf Hf Hf O O Hf Hf Hf O Hf O O O O O O O O O Sm O O O O Sm O Sm O O O La O O Sm La O O La La", "tags": "01000010101100001000110010110110011101110110101010101000111111100011011021212121222121112212122222112212122111122221211112211211211122221111122111111111111111111111", "positions_angstrom": [[1.927, 1.31, 7.526], [8.482, 7.482, 12.836], [3.949, 4.829, 5.755], [0.362, 1.265, 5.405], [1.901, 1.433, 5.893], [4.692, 8.739, 5.271], [6.333, 6.333, 12.051], [2.369, 4.428, 5.885], [1.177, 1.29, 12.315], [0.579, 6.617, 7.328], [0.67, 6.132, 12.009], [5.339, 5.311, 11.28], [9.398, 4.539, 7.106], [5.057, 4.369, 7.955], [8.849, 8.543, 5.95], [2.846, 0.21, 5.378], [0.819, 5.754, 15.038], [0.757, 1.27, 8.642], [10.086, 7.746, 5.229], [2.122, 8.178, 5.75], [0.957, 9.218, 11.746], [8.751, 5.375, 11.467], [7.41, 8.107, 5.318], [7.438, 3.297, 8.331], [5.054, 2.457, 9.462], [5.612, 6.641, 6.564], [4.857, 7.898, 9.367], [2.282, 7.916, 9.835], [5.364, 5.053, 6.524], [0.067, 3.66, 11.742], [4.022, 2.736, 12.473], [6.166, 9.104, 7.389], [8.04, 3.655, 6.854], [2.687, 3.202, 11.682], [0.077, 5.108, 9.457], [8.732, 8.359, 9.13], [9.86, 1.13, 7.838], [0.159, 0.022, 12.348], [7.226, 9.782, 12.054], [0.978, 2.369, 9.779], [2.357, 2.89, 5.331], [8.145, 9.817, 9.472], [7.849, 6.767, 11.542], [6.804, 4.389, 6.043], [1.219, 2.598, 11.37], [1.598, 4.3, 7.34], [3.769, 8.292, 11.932], [5.981, 8.136, 6.081], [7.066, 1.394, 10.585], [1.528, 5.65, 5.13], [5.471, 1.216, 10.391], [9.491, 1.085, 6.25], [6.014, 3.642, 8.987], [8.904, 10.156, 5.799], [3.611, 9.394, 7.576], [0.962, 7.053, 5.811], [4.667, 1.422, 11.786], [10.206, 8.117, 9.732], [7.814, 7.327, 10.013], [1.06, 10.327, 9.372], [6.294, 4.675, 10.176], [7.966, 0.078, 10.907], [3.744, 7.612, 10.512], [8.875, 8.168, 7.524], [4.966, 9.235, 8.468], [0.256, 5.11, 7.844], [3.95, 5.98, 10.807], [10.337, 5.148, 11.07], [3.306, 9.262, 5.977], [1.044, 8.907, 10.126], [5.088, 10.408, 9.553], [8.444, 2.309, 6.03], [3.663, 6.9, 23.63], [3.532, 4.19, 16.591], [3.659, 1.651, 23.633], [3.983, 2.612, 14.064], [7.161, 9.34, 23.689], [1.732, 1.238, 17.967], [5.408, 1.69, 21.679], [8.737, 1.464, 17.613], [10.661, 5.529, 22.158], [5.411, 2.944, 23.263], [1.912, 8.192, 23.26], [1.379, 4.48, 16.539], [8.91, 8.193, 23.26], [1.509, 6.515, 17.412], [1.877, 9.64, 19.025], [10.879, 10.791, 20.032], [8.91, 1.693, 21.678], [1.911, 2.942, 23.261], [1.947, 6.33, 19.372], [3.662, 9.341, 23.692], [7.239, 3.779, 18.357], [1.912, 4.414, 21.872], [1.907, 1.692, 21.677], [3.661, 4.092, 23.69], [10.66, 6.897, 23.631], [8.908, 6.943, 21.676], [1.167, 9.307, 17.238], [7.774, 2.825, 16.294], [7.159, 6.9, 23.63], [10.661, 4.088, 23.684], [3.314, 8.026, 18.991], [3.663, 10.779, 22.164], [1.844, 2.38, 19.514], [7.161, 1.651, 23.633], [7.161, 5.529, 22.16], [6.505, 8.537, 15.704], [10.46, 5.687, 20.019], [9.094, 4.487, 18.787], [5.091, 4.009, 18.08], [8.91, 9.666, 21.873], [7.161, 10.78, 22.163], [10.662, 9.337, 23.684], [7.162, 4.091, 23.687], [9.044, 0.983, 19.466], [5.409, 6.941, 21.674], [9.473, 0.503, 11.35], [4.152, 10.394, 16.969], [3.933, 2.64, 18.913], [8.703, 9.239, 18.878], [5.411, 4.414, 21.873], [5.41, 8.191, 23.26], [3.3, 0.29, 20.029], [7.172, 6.049, 20.036], [8.911, 2.944, 23.261], [9.31, 7.608, 19.786], [10.913, 7.73, 16.135], [5.411, 9.664, 21.874], [3.81, 5.602, 19.981], [7.878, 8.191, 17.12], [5.42, 6.944, 19.504], [10.662, 10.779, 22.161], [1.915, 9.665, 21.874], [3.661, 5.529, 22.16], [8.91, 4.416, 21.872], [7.225, 0.571, 20.1], [8.985, 7.077, 15.565], [10.088, 2.844, 19.524], [6.111, 8.481, 18.415], [8.904, 6.63, 18.116], [10.661, 1.647, 23.633], [1.91, 6.94, 21.676], [5.71, 2.771, 16.562], [3.427, 1.876, 16.188], [7.546, 4.357, 14.982], [9.248, 9.322, 16.262], [4.01, 6.584, 14.631], [8.19, 1.372, 15.079], [2.308, 7.198, 13.204], [9.715, 4.08, 16.952], [9.26, 5.571, 14.048], [10.128, 10.211, 13.809], [1.71, 8.414, 14.886], [1.705, 4.234, 18.647], [4.214, 8.152, 16.427], [4.978, 4.108, 12.339], [5.292, 5.985, 17.708], [7.924, 9.447, 14.11], [5.289, 0.351, 18.963], [1.381, 2.712, 15.659], [11.22, 8.078, 19.658], [5.196, 4.749, 14.769], [10.467, 0.757, 16.012]]}, "notes_on_the_results": {"known_limit": "Where our DFT code holds a lanthanide's 4f shell in the core, it uses pslibrary's PAW files with an added f projector. That projector was set by agreement with VASP, so a repeat in VASP isn't wholly independent. "}, "run_times": ["melt and quench of 2 cells with the learned potential PET-MAD, 64 runs (164 atoms): 2,513 to 6,662 s each on 4 vCPUs (AMD EPYC, Intel Xeon).", "r²SCAN relaxation in our DFT code, 128 runs (164 atoms): 166 to 1,082 s each on 16 vCPUs (AMD EPYC, Intel Xeon).", "HSE06 single point in our DFT code, 4 runs (164 atoms): 564 to 1,004 s each on 16 vCPUs (AMD EPYC, Intel Xeon)."]}